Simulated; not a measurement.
{"formula": "ZrVAl", "space_group": "Imma", "property": "surface energy and work function", "of": {"face": "(0 0 1)", "termination": "half a plane of V, with Zr at 1.03 Å beneath it as cut"}, "method": {"name": "r²SCAN on a slab", "program": "dft", "known_error": "In our r²SCAN tests on four faces of Fe and Ni, work functions were 0.25 to 1.0 eV too low, and Fe's mean surface energy matched measurement; other magnets' are untested."}, "notes": ["The slab was started in the crystal's magnetic order, and no other was tried at the face.", "The surface stress is rough: in our test on one face of a metal, it went from 0.8 to 1.9 N/m with the mesh and the thickness.", "The moments are sizes, for each element's outermost atoms, however deep those lie. Each is within a sphere whose radius is about 0.4 of its atom's shortest bond, so a change in that bond at the face changes the value by that alone.", "The cut leaves half of one plane on each side, and a face that ends in a whole plane can have very different values.", "The slab is bare and stoichiometric. A learned potential (PET-OMat) chose its cut and starting positions, from which r²SCAN relaxed it. A reconstruction may have been missed, and no other thickness was tried.", "The remaining notes are on the crystal's structure and ground state.", "r²SCAN can give a metal moments that are too large, or that the real one lacks, and can choose the wrong order.", "r²SCAN's large moments on V made several metals' volumes over 5% too large in our tests."], "caution": "The crystal's structure or ground state is in some doubt; see the notes after the results.", "structure": {"cell": {"a": 5.261, "b": 5.375, "c": 7.592}, "sites": [["Zr", "4e", 0, 0.25, 0.6147], ["V", "4c", 0.25, 0.25, 0.25], ["Al", "4a", 0, 0, 0]], "relaxed_in": "r²SCAN", "starting_structure": "a calculated one from the Alexandria database", "slab": {"atoms": 48, "thickness_A": 15.2, "surface_cell": {"a": 5.26, "b": 10.75, "gamma": 90.0}}}, "values": {"surface_energy_J_per_m2": 2.11, "work_function_eV": 3.79, "tensile_surface_stress_averaged_over_directions_N_per_m": 1.0, "outer_atoms_move_out_from_slab_middle_A": {"V": -0.16}, "moment_within_spheres_of_topmost_atoms_μB": {"V": 1.94}, "their_moment_within_spheres_in_the_crystal_μB": {"V": 1.81}}, "ground_state": {"method": "r²SCAN", "program": "dft", "energy_above_hull_meV_per_atom": 37, "magnetic_order": "ferrimagnetic"}, "notes_on_the_results": {"notes": ["The cut breaks 21.2 Zr–V (3.06 to 3.17 Å), 14.1 V–Al (2.67 Å), 14.1 Zr–Al (3.22 Å) and 7.1 Zr–Zr (3.32 to 3.36 Å) bonds per nm², for the two new faces together.", "Another cut of this face gives 2.11 J/m², as the mean of its two sides.", "The remaining notes are on the crystal's structure and ground state.", "In its magnetic order, a distortion shifts atoms by up to 0.01 Å, which is averaged out in the structure that is given."]}, "run_times": {"this_property": ["The learned potential PET-OMat, first guess at the structure, which DFT may not use (12 atoms): 13 s on 4 vCPUs (AMD EPYC).", "The learned potential PET-OMat, screening and relaxations of candidate slabs, 4 runs (at most 96 atoms): from 52 s (1 face) to 3.5 min (12 faces) on 16 vCPUs (AMD EPYC), summing to 6.3 min.", "r²SCAN relaxation in a fixed cell, 5 runs (spin-polarised, cell with vacuum): from 1.9 min (36 atoms, 28 k-points, 7 steps) to 7.0 min (72 atoms, 16 k-points, 6 steps) on 16 vCPUs (AMD EPYC), summing to 16 min.", "r²SCAN single point, 10 runs (spin-polarised): from 33 s (12 atoms, 990 k-points) to 13 min (72 atoms, 36 k-points, cell with vacuum) on 16 vCPUs, summing to 37 min.", "Together these used 16 vCPU-hours.", "These runs were for 5 cuts of its faces together."]}}